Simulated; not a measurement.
{"formula": "Pb2RuCl8", "space_group": "C2/m", "property": "effective masses", "method": {"name": "r²SCAN+rVV10 without spin–orbit coupling or phonons, as the bare bands' conductivity masses, averaged over each edge's carriers at 300 K", "program": "The DFT code and BoltzTraP2 26.3.1"}, "notes": ["The layers lie in the ab plane.", "A carrier's mass is the harmonic mean over directions.", "The distance to the next band is the least at one k-point, among the states within 0.1 eV of the edge.", "Spin–orbit coupling on its heavy atoms can change the masses markedly.", "The moments are held in their order, which a real crystal may have lost at 300 K. Another order, even of nearly the same energy, can halve or double a heavy mass.", "Values are capped at 50 mₑ. A heavier mass is only rough, and the interpolation's noise can make it far too light.", "The remaining notes are on the crystal's structure and ground state.", "Without a U, the gap in r²SCAN+rVV10 of a compound with moments on an open d shell can be several times too narrow.", "The magnetic orders were compared without spin–orbit coupling, which is strong on Ru, and can change which is lowest.", "r²SCAN+rVV10 can choose the wrong magnetic order, or give one to a crystal that really has none."], "caution": "Some of these results are doubtful; see the notes after them.", "values": {"electron_mass_mₑ": 28, "electron_masses_by_direction_mₑ": {"along a": 15, "along b": 29, "normal to the ab plane": "over 50"}, "electron_mass_within_layers_mₑ": 20, "electron_density_of_states_mass_mₑ": 13, "effective_density_of_conduction_states_at_300_K_per_cm3": 1.2e+21, "distance_to_the_next_conduction_band_of_its_spin_eV": 0.04, "hole_mass_mₑ": 3.5, "hole_masses_by_direction_mₑ": {"along b": 1.8, "at 3° from a": 4.3, "at 3° from the normal to the ab plane": 21}, "hole_mass_within_layers_mₑ": 2.5, "hole_density_of_states_mass_mₑ": 3.8, "effective_density_of_valence_states_at_300_K_per_cm3": 1.8e+20, "distance_to_the_next_valence_band_of_its_spin_eV": 0.35}, "structure": {"cell": {"a": 11.675, "b": 8.981, "c": 5.849, "beta": 102.67}, "sites": [["Pb", "4i", 0.3471, 0, 0.1289], ["Ru", "2a", 0, 0, 0], ["Cl", "4i", 0.1268, 0, 0.3543], ["Cl", "4i", 0.4077, 0, 0.6997], ["Cl", "8j", 0.1193, 0.1772, 0.8642]], "relaxed_in": "r²SCAN+rVV10", "starting_structure": "a calculated one from the Alexandria database"}, "ground_state": {"method": "r²SCAN+rVV10", "program": "dft", "energy_above_hull_meV_per_atom": 43, "magnetic_order": "antiferromagnetic"}, "notes_on_the_results": {"notes": ["Electrons: 15.1 mₑ along a, 29.2 along b and 130 normal to the ab plane, with a harmonic mean of 27.8. Within the layers the mass runs from 15.1 mₑ along a to 29.2 along b, with a harmonic mean of 20.0. Their density-of-states mass, with all bands and valleys, is 13.4 mₑ. At the edge's own wavevector, the next band of its spin lies 0.04 eV higher. Among the states within 0.1 eV of the edge, that vertical distance is no smaller.", "The gap of these bands, 0.60 eV, is well under HSE06's, 1.81, so their edges may be other states than the real ones, or have other shapes.", "The magnetic cell is twice as large as the crystal's primitive cell. That folds the bands, so the next band can be the same one, brought from another wavevector."], "on_the_method": {"known_error": "We have no test on magnets or on bands as narrow as its electrons' and holes', whose masses depend strongly on the functional, and whose real carriers often hop as small polarons."}}, "run_times": {"this_property": ["r²SCAN+rVV10 single point with band energies, 5 runs (22 atoms, 75 k-points, spin-polarised): from 38 s (bands at 1 k-point) to 2.4 min (bands at 320 k-points) on 16 vCPUs, summing to 7.1 min.", "BoltzTraP2, band interpolation and Boltzmann transport (22 atoms, 8 bands, 197 irreducible k-points): 2 s on 4 vCPUs (AMD EPYC).", "Together these used 1.9 vCPU-hours."]}}